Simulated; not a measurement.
{"series": "On fluorides and fluorinated surfaces, TiCl₄ hands one Cl to a metal atom that has 1 already, and leaves with one of the surface's halogen atoms", "what_changes": "the surface", "about": "These values are gathered from the members' own records, and the series may have further members that aren't given here. A pair of members is compared in the methods that have both. The methods disagree on it if two put it in opposite orders, each by more than any stated margin, and it's otherwise too close to tell if one is within that margin. Signs are counted likewise. A percentage is null where the mean size is within the margin. Agreement between methods doesn't show that they're right.", "quantities": [{"quantity": "the barrier from the lowest earlier minimum on the surface to the saddle, in eV", "methods_and_checks": ["A model of a step in thermal atomic layer etching. Materials and reagents are varied systematically, so this pair needn't be a known or workable etch. A star marks what is bound to the surface. Each gas is the one written molecule, though some would condense or form dimers, as those of Al and Ga do strongly. Plane-wave PAW DFT on slabs in the DFT code, with no zero-point terms. A learned potential proposed the structures, r²SCAN+rVV10 converged them, and any other method is a single point on those. This sort missed our check against the temperatures at which chlorosilanes begin to exchange Cl for F on fluoride powders, which tests only an order. Over 14 cases, the path's highest point over the free reagent in r²SCAN+rVV10 put 16 of 22 like pairs (73%) in the measured order, where the mark was 75% and chance gives 50%. No other reagent or sort of surface was tested. Si(CH₃)₄, which doesn't react, lay above SiCl₄ on 5 of the 5 fluorides that have both values, where the mark was 5 of 6. No single step's measured barrier was found. RPBE has no dispersion term, so can put a state that dispersion binds, as it does a large adsorbed molecule, far too high. The methods' agreement is therefore also counted without it. A search with twice the effort and another seed led DFT to a highest saddle or a product over 0.1 eV lower in 8 of 28 repeated cases (by up to 1.19 eV), and to another sort of outcome in 3. On bare oxides alone, it found a lower one in 4 of 7. "], "members": [{"member": "GaF₃(01-12) at its fivefold site", "note": "F* + TiCl₄ → Cl* + TiFCl₃. Ti goes to a bridging F of the same Ga atom. Its starting surface may be metastable. No path was found."}, {"member": "HfF₄(100)", "note": "F* + TiCl₄ → Cl* + TiFCl₃. Ti goes to a terminal F that isn't bonded to that Hf atom. The Ti–F bond is already made at the path's start, and its forming may have a barrier. In r²SCAN+rVV10 this path's own products lie 0.9 eV above the saddle. Its own record lists a doubt. It counts from the gas bound at another site. Its saddle is very loose, or another motion's. ", "r²SCAN+rVV10": 0.42, "HSE06-D3(BJ)": 0.43, "rev-vdW-DF2": 0.37, "RPBE": 0.4, "ωB97M-V": 0.33}, {"member": "InF₃(01-12)", "note": "F* + TiCl₄ → Cl* + TiFCl₃. Ti goes to a bridging F of the same In atom. No path was found."}, {"member": "LaF₃(0001)", "note": "F* + TiCl₄ → Cl* + TiFCl₃. Ti goes to a bridging F of the same La atom. In r²SCAN+rVV10 this path's own products lie 0.5 eV above the saddle. Its own record lists a doubt.", "r²SCAN+rVV10": 0.44, "HSE06-D3(BJ)": 0.44, "rev-vdW-DF2": 0.49, "RPBE": 0.58, "ωB97M-V": 0.38}, {"member": "ScF₃(100) at its fivefold site", "note": "F* + TiCl₄ → Cl* + TiFCl₃. Ti goes to a terminal F that isn't bonded to that Sc atom. The Ti–F bond is already made at the path's start, and its forming may have a barrier. In r²SCAN+rVV10 this path's own products lie 1.2 eV above the saddle. Other bonds have also changed by the path's end. Another bond has changed by its saddle, so its barrier may be partly another reaction's. Only a part of the step has a saddle."}, {"member": "SnF₄(001)", "note": "F* + TiCl₄ → Cl* + TiFCl₃. Ti goes to a terminal F that isn't bonded to that Sn atom. In r²SCAN+rVV10 this path's own products lie 1.2 eV above the saddle. Its path ends far above the lowest product."}, {"member": "fluorinated monoclinic HfO₂(-111), with 18.3 F per nm²", "note": "F* + TiCl₄ → Cl* + TiFCl₃. Ti goes to a bridging F that isn't bonded to that Hf atom. In r²SCAN+rVV10 this path's own products lie 0.3 eV above the saddle. Once the gas had left, the ligand moved to another atom. Its path's highest saddle is another motion's."}, {"member": "fluorinated monoclinic ZrO₂(-111), with 18.0 F per nm²", "note": "F* + TiCl₄ → Cl* + TiFCl₃. Ti goes to a bridging F that isn't bonded to that Zr atom. In r²SCAN+rVV10 this path's own products lie 0.4 eV above the saddle. Once the gas had left, the ligand moved to another atom. Its path's highest saddle is another motion's."}, {"member": "fluorinated wurtzite ZnO(10-10), with 11.9 F per nm²", "note": "F* + TiCl₄ → Cl* + TiFCl₃. Ti goes to a bridging F of the same Zn atom. It's on the prepared surface, which can rebuild to a lower form. A path with no barrier was found."}, {"member": "fluorinated α-Al₂O₃(0001), with 10.2 F per nm²", "note": "F* + TiCl₄ → Cl* + TiFCl₃. Ti goes to a bridging F of the same Al atom. No path was found."}, {"member": "fluorinated α-Al₂O₃(0001), with 15.3 F per nm²", "note": "F* + TiCl₄ → Cl* + TiFCl₃. Ti goes to a bridging F of the same Al atom. The path also pulls the metal atom from its site. The path starts after a move of one of the surface's F, whose barrier is unknown. In r²SCAN+rVV10 this path's own products lie 0.5 eV above the saddle. No path was converged up to one of its minima, so a higher saddle may lie there. Its path ends far above the lowest product."}, {"member": "fluorinated β-Ga₂O₃(010), with 11.6 F per nm²", "note": "No reliable value was found."}, {"member": "α-AlF₃(01-12) at its fivefold site", "note": "F* + TiCl₄ → Cl* + TiFCl₃. Ti goes to a terminal F that isn't bonded to that Al atom. Once the gas had left, the ligand moved to another atom. Its starting surface may be metastable. The path rises with no saddle."}, {"member": "α-AlF₃(01-12) at its sixfold site", "note": "F* + TiCl₄ → Cl* + TiFCl₃. Ti goes to a terminal F that isn't bonded to that Al atom. Once the gas had left, the ligand moved to another atom. No saddle was found on its path, and the barrier is unknown."}, {"member": "α-AlF₃(01-12) with one added AlF₃ unit", "note": "F* + TiCl₄ → Cl* + TiFCl₃. Ti goes to a bridging F of the same Al atom. In r²SCAN+rVV10 this path's own products lie 0.1 eV above the saddle. No path was converged up to one of its minima, so a higher saddle may lie there. In r²SCAN+rVV10 another proposed path, which the kept run didn't follow, has a saddle 0.5 eV lower. Its own record lists a doubt. It counts from the gas bound at another site.", "r²SCAN+rVV10": 1.88, "HSE06-D3(BJ)": 1.69, "rev-vdW-DF2": 1.48, "RPBE": 1.18, "ωB97M-V": 1.75}, {"member": "β-ZrF₄(100)", "note": "F* + TiCl₄ → Cl* + TiFCl₃. Ti goes to a terminal F that isn't bonded to that Zr atom. The Ti–F bond is already made at the path's start, and its forming may have a barrier. In r²SCAN+rVV10 this path's own products lie 0.8 eV above the saddle. Its own record lists a doubt. It counts from the gas bound at another site. Its saddle is very loose, or another motion's. ", "r²SCAN+rVV10": 0.41, "HSE06-D3(BJ)": 0.43, "rev-vdW-DF2": 0.37, "RPBE": 0.4, "ωB97M-V": 0.34}, {"member": "β-ZrF₄(100) with one added ZrF₄ unit", "note": "F* + TiCl₄ → Cl* + TiFCl₃. Ti goes to a terminal F of the same Zr atom. The Ti–F bond is already made at the path's start, and its forming may have a barrier. In r²SCAN+rVV10 this path's own products lie 1.0 eV above the saddle. Its path's highest saddle is another motion's."}], "agreement": {"margin": 0.03, "all methods but RPBE": {"on_each_member's_sign": {"agree": 4, "disagree": 0}, "on_each_pair's_order": {"agree": 3, "disagree": 0, "too_close_to_tell": 3}}, "all methods": {"on_each_member's_sign": {"agree": 4, "disagree": 0}, "on_each_pair's_order": {"agree": 3, "disagree": 0, "too_close_to_tell": 3}}, "HSE06-D3(BJ) against r²SCAN+rVV10": {"on_each_member's_sign": {"agree": 4, "disagree": 0}, "on_each_pair's_order": {"agree": 3, "disagree": 0, "too_close_to_tell": 3}, "mean_difference": -0.04, "mean_absolute_difference_as_percent_of_the_mean_size": 7.0, "mean_absolute_difference_in_changes_between_members_as_percent_of_their_mean_size": 14.4}, "rev-vdW-DF2 against r²SCAN+rVV10": {"on_each_member's_sign": {"agree": 4, "disagree": 0}, "on_each_pair's_order": {"agree": 3, "disagree": 0, "too_close_to_tell": 3}, "mean_difference": -0.11, "mean_absolute_difference_as_percent_of_the_mean_size": 17.1, "mean_absolute_difference_in_changes_between_members_as_percent_of_their_mean_size": 30.7}, "ωB97M-V against r²SCAN+rVV10": {"on_each_member's_sign": {"agree": 4, "disagree": 0}, "on_each_pair's_order": {"agree": 3, "disagree": 0, "too_close_to_tell": 3}, "mean_difference": -0.0875, "mean_absolute_difference_as_percent_of_the_mean_size": 11.1, "mean_absolute_difference_in_changes_between_members_as_percent_of_their_mean_size": 5.2}, "RPBE against r²SCAN+rVV10": {"on_each_member's_sign": {"agree": 4, "disagree": 0}, "on_each_pair's_order": {"agree": 3, "disagree": 0, "too_close_to_tell": 3}, "mean_difference": -0.147, "mean_absolute_difference_as_percent_of_the_mean_size": 27.6, "mean_absolute_difference_in_changes_between_members_as_percent_of_their_mean_size": 57.1}}}, {"quantity": "the largest rise on the whole way from the reactants to the products, any desorption included, in eV", "methods_and_checks": ["A model of a step in thermal atomic layer etching. Materials and reagents are varied systematically, so this pair needn't be a known or workable etch. A star marks what is bound to the surface. Each gas is the one written molecule, though some would condense or form dimers, as those of Al and Ga do strongly. Plane-wave PAW DFT on slabs in the DFT code, with no zero-point terms. A learned potential proposed the structures, r²SCAN+rVV10 converged them, and any other method is a single point on those. This sort missed our check against the temperatures at which chlorosilanes begin to exchange Cl for F on fluoride powders, which tests only an order. Over 14 cases, the path's highest point over the free reagent in r²SCAN+rVV10 put 16 of 22 like pairs (73%) in the measured order, where the mark was 75% and chance gives 50%. No other reagent or sort of surface was tested. Si(CH₃)₄, which doesn't react, lay above SiCl₄ on 5 of the 5 fluorides that have both values, where the mark was 5 of 6. No single step's measured barrier was found. RPBE has no dispersion term, so can put a state that dispersion binds, as it does a large adsorbed molecule, far too high. The methods' agreement is therefore also counted without it. A search with twice the effort and another seed led DFT to a highest saddle or a product over 0.1 eV lower in 8 of 28 repeated cases (by up to 1.19 eV), and to another sort of outcome in 3. On bare oxides alone, it found a lower one in 4 of 7. "], "members": [{"member": "GaF₃(01-12) at its fivefold site", "note": "F* + TiCl₄ → Cl* + TiFCl₃. Ti goes to a bridging F of the same Ga atom. Its starting surface may be metastable. No path was found."}, {"member": "HfF₄(100)", "note": "F* + TiCl₄ → Cl* + TiFCl₃. Ti goes to a terminal F that isn't bonded to that Hf atom. The Ti–F bond is already made at the path's start, and its forming may have a barrier. In r²SCAN+rVV10 this path's own products lie 0.9 eV above the saddle. Its rise runs up to a product that has a lower form."}, {"member": "InF₃(01-12)", "note": "F* + TiCl₄ → Cl* + TiFCl₃. Ti goes to a bridging F of the same In atom. No path was found."}, {"member": "LaF₃(0001)", "note": "F* + TiCl₄ → Cl* + TiFCl₃. Ti goes to a bridging F of the same La atom. In r²SCAN+rVV10 this path's own products lie 0.5 eV above the saddle. Its own record lists a doubt.", "r²SCAN+rVV10": 1.26, "HSE06-D3(BJ)": 1.38, "rev-vdW-DF2": 0.94, "RPBE": 0.77, "ωB97M-V": 1.29}, {"member": "ScF₃(100) at its fivefold site", "note": "F* + TiCl₄ → Cl* + TiFCl₃. Ti goes to a terminal F that isn't bonded to that Sc atom. The Ti–F bond is already made at the path's start, and its forming may have a barrier. In r²SCAN+rVV10 this path's own products lie 1.2 eV above the saddle. Other bonds have also changed by the path's end. Another bond has changed by its saddle, so its barrier may be partly another reaction's. Other bonds changed too, so its value isn't this step's."}, {"member": "SnF₄(001)", "note": "F* + TiCl₄ → Cl* + TiFCl₃. Ti goes to a terminal F that isn't bonded to that Sn atom. In r²SCAN+rVV10 this path's own products lie 1.2 eV above the saddle. Its path ends far above the lowest product."}, {"member": "fluorinated monoclinic HfO₂(-111), with 18.3 F per nm²", "note": "No reliable value was found."}, {"member": "fluorinated monoclinic ZrO₂(-111), with 18.0 F per nm²", "note": "No reliable value was found."}, {"member": "fluorinated wurtzite ZnO(10-10), with 11.9 F per nm²", "note": "F* + TiCl₄ → Cl* + TiFCl₃. Ti goes to a bridging F of the same Zn atom. It's on the prepared surface, which can rebuild to a lower form. A path with no barrier was found. The rise from the adsorbed complex is unknown."}, {"member": "fluorinated α-Al₂O₃(0001), with 10.2 F per nm²", "note": "F* + TiCl₄ → Cl* + TiFCl₃. Ti goes to a bridging F of the same Al atom. No path was found."}, {"member": "fluorinated α-Al₂O₃(0001), with 15.3 F per nm²", "note": "F* + TiCl₄ → Cl* + TiFCl₃. Ti goes to a bridging F of the same Al atom. The path also pulls the metal atom from its site. The path starts after a move of one of the surface's F, whose barrier is unknown. In r²SCAN+rVV10 this path's own products lie 0.5 eV above the saddle. No path was converged up to one of its minima, so a higher saddle may lie there. Its path ends far above the lowest product."}, {"member": "fluorinated β-Ga₂O₃(010), with 11.6 F per nm²", "note": "No reliable value was found."}, {"member": "α-AlF₃(01-12) at its fivefold site", "note": "F* + TiCl₄ → Cl* + TiFCl₃. Ti goes to a terminal F that isn't bonded to that Al atom. Once the gas had left, the ligand moved to another atom. The path was followed only to where the leaving halogen is still bonded to the surface, so a saddle may follow, and the rise may be larger. Its starting surface may be metastable. No saddle was found on its path. Its own record lists a doubt. It counts from the gas bound at another site.", "r²SCAN+rVV10": 1.77, "HSE06-D3(BJ)": 1.63, "rev-vdW-DF2": 1.39, "RPBE": 0.17, "ωB97M-V": 1.65}, {"member": "α-AlF₃(01-12) at its sixfold site", "note": "F* + TiCl₄ → Cl* + TiFCl₃. Ti goes to a terminal F that isn't bonded to that Al atom. Once the gas had left, the ligand moved to another atom. No saddle was found on its path, and the barrier is unknown."}, {"member": "α-AlF₃(01-12) with one added AlF₃ unit", "note": "F* + TiCl₄ → Cl* + TiFCl₃. Ti goes to a bridging F of the same Al atom. In r²SCAN+rVV10 this path's own products lie 0.1 eV above the saddle. No path was converged up to one of its minima, so a higher saddle may lie there. In r²SCAN+rVV10 another proposed path, which the kept run didn't follow, has a saddle 0.5 eV lower. Its own record lists a doubt. It counts from the gas bound at another site.", "r²SCAN+rVV10": 2.01, "HSE06-D3(BJ)": 1.85, "rev-vdW-DF2": 1.56, "RPBE": 1.22, "ωB97M-V": 1.88}, {"member": "β-ZrF₄(100)", "note": "F* + TiCl₄ → Cl* + TiFCl₃. Ti goes to a terminal F that isn't bonded to that Zr atom. The Ti–F bond is already made at the path's start, and its forming may have a barrier. In r²SCAN+rVV10 this path's own products lie 0.8 eV above the saddle. Its rise runs up to a product that has a lower form."}, {"member": "β-ZrF₄(100) with one added ZrF₄ unit", "note": "F* + TiCl₄ → Cl* + TiFCl₃. Ti goes to a terminal F of the same Zr atom. The Ti–F bond is already made at the path's start, and its forming may have a barrier. In r²SCAN+rVV10 this path's own products lie 1.0 eV above the saddle. Its starting surface lies 0.1 eV above its lowest form. Its own record lists a doubt.", "r²SCAN+rVV10": 1.22, "HSE06-D3(BJ)": 1.06, "rev-vdW-DF2": 0.76, "RPBE": 1.11, "ωB97M-V": 1.2}], "agreement": {"margin": 0.03, "all methods but RPBE": {"on_each_member's_sign": {"agree": 4, "disagree": 0}, "on_each_pair's_order": {"agree": 6, "disagree": 0}}, "all methods": {"on_each_member's_sign": {"agree": 4, "disagree": 0}, "on_each_pair's_order": {"agree": 3, "disagree": 3}}, "HSE06-D3(BJ) against r²SCAN+rVV10": {"on_each_member's_sign": {"agree": 4, "disagree": 0}, "on_each_pair's_order": {"agree": 6, "disagree": 0}, "mean_difference": -0.085, "mean_absolute_difference_as_percent_of_the_mean_size": 9.3, "mean_absolute_difference_in_changes_between_members_as_percent_of_their_mean_size": 29.9}, "rev-vdW-DF2 against r²SCAN+rVV10": {"on_each_member's_sign": {"agree": 4, "disagree": 0}, "on_each_pair's_order": {"agree": 6, "disagree": 0}, "mean_difference": -0.402, "mean_absolute_difference_as_percent_of_the_mean_size": 25.7, "mean_absolute_difference_in_changes_between_members_as_percent_of_their_mean_size": 17.0}, "ωB97M-V against r²SCAN+rVV10": {"on_each_member's_sign": {"agree": 4, "disagree": 0}, "on_each_pair's_order": {"agree": 6, "disagree": 0}, "mean_difference": -0.06, "mean_absolute_difference_as_percent_of_the_mean_size": 4.8, "mean_absolute_difference_in_changes_between_members_as_percent_of_their_mean_size": 20.1}, "RPBE against r²SCAN+rVV10": {"on_each_member's_sign": {"agree": 4, "disagree": 0}, "on_each_pair's_order": {"agree": 3, "disagree": 3}, "mean_difference": -0.747, "mean_absolute_difference_as_percent_of_the_mean_size": 47.8, "mean_absolute_difference_in_changes_between_members_as_percent_of_their_mean_size": 165.6}}}, {"quantity": "the saddle's energy from the gas, in eV", "methods_and_checks": ["A model of a step in thermal atomic layer etching. Materials and reagents are varied systematically, so this pair needn't be a known or workable etch. A star marks what is bound to the surface. Each gas is the one written molecule, though some would condense or form dimers, as those of Al and Ga do strongly. Plane-wave PAW DFT on slabs in the DFT code, with no zero-point terms. A learned potential proposed the structures, r²SCAN+rVV10 converged them, and any other method is a single point on those. This sort missed our check against the temperatures at which chlorosilanes begin to exchange Cl for F on fluoride powders, which tests only an order. Over 14 cases, the path's highest point over the free reagent in r²SCAN+rVV10 put 16 of 22 like pairs (73%) in the measured order, where the mark was 75% and chance gives 50%. No other reagent or sort of surface was tested. Si(CH₃)₄, which doesn't react, lay above SiCl₄ on 5 of the 5 fluorides that have both values, where the mark was 5 of 6. No single step's measured barrier was found. RPBE has no dispersion term, so can put a state that dispersion binds, as it does a large adsorbed molecule, far too high. The methods' agreement is therefore also counted without it. A search with twice the effort and another seed led DFT to a highest saddle or a product over 0.1 eV lower in 8 of 28 repeated cases (by up to 1.19 eV), and to another sort of outcome in 3. On bare oxides alone, it found a lower one in 4 of 7. "], "members": [{"member": "GaF₃(01-12) at its fivefold site", "note": "F* + TiCl₄ → Cl* + TiFCl₃. Ti goes to a bridging F of the same Ga atom. Its starting surface may be metastable. No path was found."}, {"member": "HfF₄(100)", "note": "F* + TiCl₄ → Cl* + TiFCl₃. Ti goes to a terminal F that isn't bonded to that Hf atom. The Ti–F bond is already made at the path's start, and its forming may have a barrier. In r²SCAN+rVV10 this path's own products lie 0.9 eV above the saddle. Its own record lists a doubt. Its saddle is very loose, or another motion's. ", "r²SCAN+rVV10": -0.61, "HSE06-D3(BJ)": -0.55, "rev-vdW-DF2": -0.23, "RPBE": 1.11, "ωB97M-V": -0.69}, {"member": "InF₃(01-12)", "note": "F* + TiCl₄ → Cl* + TiFCl₃. Ti goes to a bridging F of the same In atom. No path was found."}, {"member": "LaF₃(0001)", "note": "F* + TiCl₄ → Cl* + TiFCl₃. Ti goes to a bridging F of the same La atom. In r²SCAN+rVV10 this path's own products lie 0.5 eV above the saddle. Its own record lists a doubt.", "r²SCAN+rVV10": -0.84, "HSE06-D3(BJ)": -0.98, "rev-vdW-DF2": -0.48, "RPBE": 0.77, "ωB97M-V": -0.92}, {"member": "ScF₃(100) at its fivefold site", "note": "F* + TiCl₄ → Cl* + TiFCl₃. Ti goes to a terminal F that isn't bonded to that Sc atom. The Ti–F bond is already made at the path's start, and its forming may have a barrier. In r²SCAN+rVV10 this path's own products lie 1.2 eV above the saddle. Other bonds have also changed by the path's end. Another bond has changed by its saddle, so its barrier may be partly another reaction's. Only a part of the step has a saddle."}, {"member": "SnF₄(001)", "note": "F* + TiCl₄ → Cl* + TiFCl₃. Ti goes to a terminal F that isn't bonded to that Sn atom. In r²SCAN+rVV10 this path's own products lie 1.2 eV above the saddle. Its path ends far above the lowest product."}, {"member": "fluorinated monoclinic HfO₂(-111), with 18.3 F per nm²", "note": "F* + TiCl₄ → Cl* + TiFCl₃. Ti goes to a bridging F that isn't bonded to that Hf atom. In r²SCAN+rVV10 this path's own products lie 0.3 eV above the saddle. Once the gas had left, the ligand moved to another atom. Its path's highest saddle is another motion's."}, {"member": "fluorinated monoclinic ZrO₂(-111), with 18.0 F per nm²", "note": "F* + TiCl₄ → Cl* + TiFCl₃. Ti goes to a bridging F that isn't bonded to that Zr atom. In r²SCAN+rVV10 this path's own products lie 0.4 eV above the saddle. Once the gas had left, the ligand moved to another atom. Its path's highest saddle is another motion's."}, {"member": "fluorinated wurtzite ZnO(10-10), with 11.9 F per nm²", "note": "F* + TiCl₄ → Cl* + TiFCl₃. Ti goes to a bridging F of the same Zn atom. It's on the prepared surface, which can rebuild to a lower form. A path with no barrier was found."}, {"member": "fluorinated α-Al₂O₃(0001), with 10.2 F per nm²", "note": "F* + TiCl₄ → Cl* + TiFCl₃. Ti goes to a bridging F of the same Al atom. No path was found."}, {"member": "fluorinated α-Al₂O₃(0001), with 15.3 F per nm²", "note": "F* + TiCl₄ → Cl* + TiFCl₃. Ti goes to a bridging F of the same Al atom. The path also pulls the metal atom from its site. The path starts after a move of one of the surface's F, whose barrier is unknown. In r²SCAN+rVV10 this path's own products lie 0.5 eV above the saddle. No path was converged up to one of its minima, so a higher saddle may lie there. Its path ends far above the lowest product."}, {"member": "fluorinated β-Ga₂O₃(010), with 11.6 F per nm²", "note": "F* + TiCl₄ → Cl* + TiFCl₃. Ti goes to a terminal F that isn't bonded to that Ga atom. The Ti–F bond is already made at the path's start, and its forming may have a barrier. Once the gas had left, the ligand moved to another atom. It's on the prepared surface, which can rebuild to a lower form.", "r²SCAN+rVV10": -0.63, "HSE06-D3(BJ)": -0.53, "rev-vdW-DF2": -0.26, "RPBE": 1.27, "ωB97M-V": -0.63}, {"member": "α-AlF₃(01-12) at its fivefold site", "note": "F* + TiCl₄ → Cl* + TiFCl₃. Ti goes to a terminal F that isn't bonded to that Al atom. Once the gas had left, the ligand moved to another atom. Its starting surface may be metastable. The path rises with no saddle."}, {"member": "α-AlF₃(01-12) at its sixfold site", "note": "F* + TiCl₄ → Cl* + TiFCl₃. Ti goes to a terminal F that isn't bonded to that Al atom. Once the gas had left, the ligand moved to another atom. No saddle was found on its path, and the barrier is unknown."}, {"member": "α-AlF₃(01-12) with one added AlF₃ unit", "note": "F* + TiCl₄ → Cl* + TiFCl₃. Ti goes to a bridging F of the same Al atom. In r²SCAN+rVV10 this path's own products lie 0.1 eV above the saddle. No path was converged up to one of its minima, so a higher saddle may lie there. In r²SCAN+rVV10 another proposed path, which the kept run didn't follow, has a saddle 0.5 eV lower. Its own record lists a doubt.", "r²SCAN+rVV10": 0.22, "HSE06-D3(BJ)": 0.14, "rev-vdW-DF2": 0.22, "RPBE": 1.22, "ωB97M-V": 0.15}, {"member": "β-ZrF₄(100)", "note": "F* + TiCl₄ → Cl* + TiFCl₃. Ti goes to a terminal F that isn't bonded to that Zr atom. The Ti–F bond is already made at the path's start, and its forming may have a barrier. In r²SCAN+rVV10 this path's own products lie 0.8 eV above the saddle. Its own record lists a doubt. Its saddle is very loose, or another motion's. ", "r²SCAN+rVV10": -0.56, "HSE06-D3(BJ)": -0.49, "rev-vdW-DF2": -0.17, "RPBE": 1.18, "ωB97M-V": -0.59}, {"member": "β-ZrF₄(100) with one added ZrF₄ unit", "note": "F* + TiCl₄ → Cl* + TiFCl₃. Ti goes to a terminal F of the same Zr atom. The Ti–F bond is already made at the path's start, and its forming may have a barrier. In r²SCAN+rVV10 this path's own products lie 1.0 eV above the saddle. Its path's highest saddle is another motion's."}], "agreement": {"margin": 0.03, "all methods but RPBE": {"on_each_member's_sign": {"agree": 5, "disagree": 0}, "on_each_pair's_order": {"agree": 9, "disagree": 0, "too_close_to_tell": 1}}, "all methods": {"on_each_member's_sign": {"agree": 1, "disagree": 4}, "on_each_pair's_order": {"agree": 7, "disagree": 2, "too_close_to_tell": 1}}, "HSE06-D3(BJ) against r²SCAN+rVV10": {"on_each_member's_sign": {"agree": 5, "disagree": 0}, "on_each_pair's_order": {"agree": 9, "disagree": 0, "too_close_to_tell": 1}, "mean_difference": 0.002, "mean_absolute_difference_as_percent_of_the_mean_size": 15.7, "mean_absolute_difference_in_changes_between_members_as_percent_of_their_mean_size": 28.8}, "rev-vdW-DF2 against r²SCAN+rVV10": {"on_each_member's_sign": {"agree": 5, "disagree": 0}, "on_each_pair's_order": {"agree": 9, "disagree": 0, "too_close_to_tell": 1}, "mean_difference": 0.3, "mean_absolute_difference_as_percent_of_the_mean_size": 52.4, "mean_absolute_difference_in_changes_between_members_as_percent_of_their_mean_size": 36.5}, "ωB97M-V against r²SCAN+rVV10": {"on_each_member's_sign": {"agree": 5, "disagree": 0}, "on_each_pair's_order": {"agree": 9, "disagree": 0, "too_close_to_tell": 1}, "mean_difference": -0.052, "mean_absolute_difference_as_percent_of_the_mean_size": 9.1, "mean_absolute_difference_in_changes_between_members_as_percent_of_their_mean_size": 9.6}, "RPBE against r²SCAN+rVV10": {"on_each_member's_sign": {"agree": 1, "disagree": 4}, "on_each_pair's_order": {"agree": 7, "disagree": 2, "too_close_to_tell": 1}, "mean_difference": 1.59, "mean_absolute_difference_as_percent_of_the_mean_size": 278.7, "mean_absolute_difference_in_changes_between_members_as_percent_of_their_mean_size": 88.1}}}, {"quantity": "the adsorption energy, in eV", "methods_and_checks": ["A model of a step in thermal atomic layer etching. Materials and reagents are varied systematically, so this pair needn't be a known or workable etch. A star marks what is bound to the surface. Each gas is the one written molecule, though some would condense or form dimers, as those of Al and Ga do strongly. Plane-wave PAW DFT on slabs in the DFT code, with no zero-point terms. A learned potential proposed the structures, r²SCAN+rVV10 converged them, and any other method is a single point on those. This sort missed our check against the temperatures at which chlorosilanes begin to exchange Cl for F on fluoride powders, which tests only an order. Over 14 cases, the path's highest point over the free reagent in r²SCAN+rVV10 put 16 of 22 like pairs (73%) in the measured order, where the mark was 75% and chance gives 50%. No other reagent or sort of surface was tested. Si(CH₃)₄, which doesn't react, lay above SiCl₄ on 5 of the 5 fluorides that have both values, where the mark was 5 of 6. No single step's measured barrier was found. RPBE has no dispersion term, so can put a state that dispersion binds, as it does a large adsorbed molecule, far too high. The methods' agreement is therefore also counted without it. A search with twice the effort and another seed led DFT to a highest saddle or a product over 0.1 eV lower in 8 of 28 repeated cases (by up to 1.19 eV), and to another sort of outcome in 3. On bare oxides alone, it found a lower one in 4 of 7. "], "members": [{"member": "GaF₃(01-12) at its fivefold site", "note": "F* + TiCl₄ → Cl* + TiFCl₃. The gas is bound as an adduct, by its Ti to the surface's F. Its starting surface may be metastable.", "r²SCAN+rVV10": -1.7, "HSE06-D3(BJ)": -1.47, "rev-vdW-DF2": -1.25, "RPBE": 0.2, "ωB97M-V": -1.6}, {"member": "HfF₄(100)", "note": "F* + TiCl₄ → Cl* + TiFCl₃. The gas is bound as an adduct, by its Ti to the surface's F. A ligand has all but passed to the surface. Its own record lists a doubt.", "r²SCAN+rVV10": -1.04, "HSE06-D3(BJ)": -0.98, "rev-vdW-DF2": -0.6, "RPBE": 0.71, "ωB97M-V": -1.02}, {"member": "InF₃(01-12)", "note": "F* + TiCl₄ → Cl* + TiFCl₃. The gas is bound as an adduct, by its Ti to the surface's F.", "r²SCAN+rVV10": -1.83, "HSE06-D3(BJ)": -1.68, "rev-vdW-DF2": -1.43, "RPBE": 0.11, "ωB97M-V": -1.77}, {"member": "LaF₃(0001)", "note": "F* + TiCl₄ → Cl* + TiFCl₃. The gas is bound as an adduct, by its Ti to the surface's F. Its own record lists a doubt.", "r²SCAN+rVV10": -1.28, "HSE06-D3(BJ)": -1.42, "rev-vdW-DF2": -0.97, "RPBE": 0.19, "ωB97M-V": -1.3}, {"member": "ScF₃(100) at its fivefold site", "note": "No reliable value was found."}, {"member": "SnF₄(001)", "note": "F* + TiCl₄ → Cl* + TiFCl₃. Its own record lists a doubt.", "r²SCAN+rVV10": -0.42, "HSE06-D3(BJ)": -0.39, "rev-vdW-DF2": -0.24, "RPBE": 0.58, "ωB97M-V": -0.42}, {"member": "fluorinated monoclinic HfO₂(-111), with 18.3 F per nm²", "note": "No reliable value was found."}, {"member": "fluorinated monoclinic ZrO₂(-111), with 18.0 F per nm²", "note": "No reliable value was found."}, {"member": "fluorinated wurtzite ZnO(10-10), with 11.9 F per nm²", "note": "No reliable value was found."}, {"member": "fluorinated α-Al₂O₃(0001), with 10.2 F per nm²", "note": "F* + TiCl₄ → Cl* + TiFCl₃. The gas is bound as an adduct, by its Ti to the surface's F. Its own record lists a doubt.", "r²SCAN+rVV10": -0.85, "HSE06-D3(BJ)": -0.92, "rev-vdW-DF2": -0.64, "RPBE": 0.23, "ωB97M-V": -0.83}, {"member": "fluorinated α-Al₂O₃(0001), with 15.3 F per nm²", "note": "F* + TiCl₄ → Cl* + TiFCl₃. Its own record lists a doubt.", "r²SCAN+rVV10": -0.36, "HSE06-D3(BJ)": -0.53, "rev-vdW-DF2": -0.31, "RPBE": 0.22, "ωB97M-V": -0.4}, {"member": "fluorinated β-Ga₂O₃(010), with 11.6 F per nm²", "note": "No reliable value was found."}, {"member": "α-AlF₃(01-12) at its fivefold site", "note": "F* + TiCl₄ → Cl* + TiFCl₃. The gas is bound as an adduct, by its Ti to the surface's F. Once the gas had left, the ligand moved to another atom. Its starting surface may be metastable. Its own record lists a doubt.", "r²SCAN+rVV10": -1.64, "HSE06-D3(BJ)": -1.53, "rev-vdW-DF2": -1.25, "RPBE": 0.07, "ωB97M-V": -1.59}, {"member": "α-AlF₃(01-12) at its sixfold site", "note": "F* + TiCl₄ → Cl* + TiFCl₃. The gas is bound as an adduct, by its Ti to the surface's F. Once the gas had left, the ligand moved to another atom. Its own record lists a doubt.", "r²SCAN+rVV10": -1.63, "HSE06-D3(BJ)": -1.51, "rev-vdW-DF2": -1.24, "RPBE": 0.06, "ωB97M-V": -1.57}, {"member": "α-AlF₃(01-12) with one added AlF₃ unit", "note": "F* + TiCl₄ → Cl* + TiFCl₃. The gas is bound as an adduct, by its Ti to the surface's F. Its own record lists a doubt.", "r²SCAN+rVV10": -1.65, "HSE06-D3(BJ)": -1.55, "rev-vdW-DF2": -1.26, "RPBE": 0.04, "ωB97M-V": -1.6}, {"member": "β-ZrF₄(100)", "note": "F* + TiCl₄ → Cl* + TiFCl₃. The gas is bound as an adduct, by its Ti to the surface's F. A ligand has all but passed to the surface. Its own record lists a doubt.", "r²SCAN+rVV10": -0.97, "HSE06-D3(BJ)": -0.92, "rev-vdW-DF2": -0.54, "RPBE": 0.77, "ωB97M-V": -0.94}, {"member": "β-ZrF₄(100) with one added ZrF₄ unit", "note": "F* + TiCl₄ → Cl* + TiFCl₃. The gas is bound as an adduct, by its Ti to the surface's F. Its starting surface lies 0.1 eV above its lowest form. Its own record lists a doubt.", "r²SCAN+rVV10": -1.15, "HSE06-D3(BJ)": -1.01, "rev-vdW-DF2": -0.63, "RPBE": 1.02, "ωB97M-V": -1.14}], "agreement": {"margin": 0.03, "all methods but RPBE": {"on_each_member's_sign": {"agree": 12, "disagree": 0}, "on_each_pair's_order": {"agree": 55, "disagree": 6, "too_close_to_tell": 5}}, "all methods": {"on_each_member's_sign": {"agree": 0, "disagree": 12}, "on_each_pair's_order": {"agree": 40, "disagree": 18, "too_close_to_tell": 8}}, "HSE06-D3(BJ) against r²SCAN+rVV10": {"on_each_member's_sign": {"agree": 12, "disagree": 0}, "on_each_pair's_order": {"agree": 57, "disagree": 4, "too_close_to_tell": 5}, "mean_difference": 0.0508, "mean_absolute_difference_as_percent_of_the_mean_size": 9.4, "mean_absolute_difference_in_changes_between_members_as_percent_of_their_mean_size": 23.7}, "rev-vdW-DF2 against r²SCAN+rVV10": {"on_each_member's_sign": {"agree": 12, "disagree": 0}, "on_each_pair's_order": {"agree": 55, "disagree": 3, "too_close_to_tell": 8}, "mean_difference": 0.347, "mean_absolute_difference_as_percent_of_the_mean_size": 28.7, "mean_absolute_difference_in_changes_between_members_as_percent_of_their_mean_size": 25.5}, "ωB97M-V against r²SCAN+rVV10": {"on_each_member's_sign": {"agree": 12, "disagree": 0}, "on_each_pair's_order": {"agree": 59, "disagree": 0, "too_close_to_tell": 7}, "mean_difference": 0.0283, "mean_absolute_difference_as_percent_of_the_mean_size": 3.2, "mean_absolute_difference_in_changes_between_members_as_percent_of_their_mean_size": 7.7}, "RPBE against r²SCAN+rVV10": {"on_each_member's_sign": {"agree": 0, "disagree": 12}, "on_each_pair's_order": {"agree": 40, "disagree": 18, "too_close_to_tell": 8}, "mean_difference": 1.56, "mean_absolute_difference_as_percent_of_the_mean_size": 128.9, "mean_absolute_difference_in_changes_between_members_as_percent_of_their_mean_size": 86.3}}}, {"quantity": "the reaction energy, in eV", "methods_and_checks": ["A model of a step in thermal atomic layer etching. Materials and reagents are varied systematically, so this pair needn't be a known or workable etch. A star marks what is bound to the surface. Each gas is the one written molecule, though some would condense or form dimers, as those of Al and Ga do strongly. Plane-wave PAW DFT on slabs in the DFT code, with no zero-point terms. A learned potential proposed the structures, r²SCAN+rVV10 converged them, and any other method is a single point on those. This sort missed our check against the temperatures at which chlorosilanes begin to exchange Cl for F on fluoride powders, which tests only an order. Over 14 cases, the path's highest point over the free reagent in r²SCAN+rVV10 put 16 of 22 like pairs (73%) in the measured order, where the mark was 75% and chance gives 50%. No other reagent or sort of surface was tested. Si(CH₃)₄, which doesn't react, lay above SiCl₄ on 5 of the 5 fluorides that have both values, where the mark was 5 of 6. No single step's measured barrier was found. RPBE has no dispersion term, so can put a state that dispersion binds, as it does a large adsorbed molecule, far too high. The methods' agreement is therefore also counted without it. A search with twice the effort and another seed led DFT to a highest saddle or a product over 0.1 eV lower in 8 of 28 repeated cases (by up to 1.19 eV), and to another sort of outcome in 3. On bare oxides alone, it found a lower one in 4 of 7. "], "members": [{"member": "GaF₃(01-12) at its fivefold site", "note": "F* + TiCl₄ → Cl* + TiFCl₃. Its starting surface may be metastable.", "r²SCAN+rVV10": 0.03, "HSE06-D3(BJ)": 0.02, "rev-vdW-DF2": 0.0, "RPBE": 0.23, "ωB97M-V": 0.0}, {"member": "HfF₄(100)", "note": "F* + TiCl₄ → Cl* + TiFCl₃. The surface after is in the lowest form that was found with the ligand on that atom, and not the path's own. Its own record lists a doubt.", "r²SCAN+rVV10": 0.15, "rev-vdW-DF2": 0.19, "RPBE": 0.36, "HSE06-D3(BJ)": 0.12, "ωB97M-V": 0.07}, {"member": "InF₃(01-12)", "note": "F* + TiCl₄ → Cl* + TiFCl₃.", "r²SCAN+rVV10": -0.2, "HSE06-D3(BJ)": -0.23, "rev-vdW-DF2": -0.24, "RPBE": -0.07, "ωB97M-V": -0.24}, {"member": "LaF₃(0001)", "note": "F* + TiCl₄ → Cl* + TiFCl₃. Its own record lists a doubt.", "r²SCAN+rVV10": -0.35, "HSE06-D3(BJ)": -0.43, "rev-vdW-DF2": -0.28, "RPBE": -0.14, "ωB97M-V": -0.41}, {"member": "ScF₃(100) at its fivefold site", "note": "F* + TiCl₄ → Cl* + TiFCl₃. The surface after is in the lowest form that was found with the ligand on that atom, and not the path's own. Its own record lists a doubt.", "r²SCAN+rVV10": -0.15, "rev-vdW-DF2": 0.02, "RPBE": 0.37, "HSE06-D3(BJ)": -0.05, "ωB97M-V": -0.18}, {"member": "SnF₄(001)", "note": "F* + TiCl₄ → Cl* + TiFCl₃. The surface after is in the lowest form that was found with the ligand on that atom, and not the path's own. In that form, 1 Cl lies under the surface, and no way there was calculated. So that state's energy isn't that of binding on top. Its own record lists a doubt.", "r²SCAN+rVV10": 0.28, "rev-vdW-DF2": 0.11, "RPBE": 0.16, "HSE06-D3(BJ)": 0.11, "ωB97M-V": 0.15}, {"member": "fluorinated monoclinic HfO₂(-111), with 18.3 F per nm²", "note": "F* + TiCl₄ → Cl* + TiFCl₃. Once the gas had left, the ligand moved to another atom. It's to the product of this one path. Its own record lists a doubt.", "r²SCAN+rVV10": 0.11, "HSE06-D3(BJ)": -0.01, "rev-vdW-DF2": 0.11, "RPBE": 0.21, "ωB97M-V": 0.07}, {"member": "fluorinated monoclinic ZrO₂(-111), with 18.0 F per nm²", "note": "F* + TiCl₄ → Cl* + TiFCl₃. Once the gas had left, the ligand moved to another atom. A first search with the ligand held on the reacting atom put it 0.3 eV higher in r²SCAN+rVV10. Its own record lists a doubt.", "r²SCAN+rVV10": 0.1, "HSE06-D3(BJ)": -0.03, "rev-vdW-DF2": 0.09, "RPBE": 0.18, "ωB97M-V": 0.06}, {"member": "fluorinated wurtzite ZnO(10-10), with 11.9 F per nm²", "note": "F* + TiCl₄ → Cl* + TiFCl₃. It's on the prepared surface, which can rebuild to a lower form.", "r²SCAN+rVV10": -0.65, "HSE06-D3(BJ)": -0.69, "rev-vdW-DF2": -0.63, "RPBE": -0.55, "ωB97M-V": -0.68}, {"member": "fluorinated α-Al₂O₃(0001), with 10.2 F per nm²", "note": "F* + TiCl₄ → Cl* + TiFCl₃. Its own record lists a doubt. ", "r²SCAN+rVV10": 1.07, "HSE06-D3(BJ)": 0.9, "rev-vdW-DF2": 1.04, "RPBE": 1.2, "ωB97M-V": 0.99}, {"member": "fluorinated α-Al₂O₃(0001), with 15.3 F per nm²", "note": "F* + TiCl₄ → Cl* + TiFCl₃. The forms with several ligands are from one search alone. The surface after is in the lowest form that was found with the ligand on that atom, and not the path's own. r²SCAN+rVV10 chose that product, and in RPBE the path's own is lower. Its own record lists a doubt.", "r²SCAN+rVV10": 1.13, "rev-vdW-DF2": 1.07, "RPBE": 1.24, "HSE06-D3(BJ)": 0.98, "ωB97M-V": 1.01}, {"member": "fluorinated β-Ga₂O₃(010), with 11.6 F per nm²", "note": "F* + TiCl₄ → Cl* + TiFCl₃. Once the gas had left, the ligand moved to another atom. A first search with the ligand held on the reacting atom put it 0.3 eV higher in r²SCAN+rVV10. It's on the prepared surface, which can rebuild to a lower form.", "r²SCAN+rVV10": -0.54, "HSE06-D3(BJ)": -0.59, "rev-vdW-DF2": -0.54, "RPBE": -0.44, "ωB97M-V": -0.61}, {"member": "α-AlF₃(01-12) at its fivefold site", "note": "F* + TiCl₄ → Cl* + TiFCl₃. Once the gas had left, the ligand moved to another atom. A first search with the ligand held on the reacting atom put it 0.2 eV higher in r²SCAN+rVV10. Its starting surface may be metastable. Its own record lists a doubt.", "r²SCAN+rVV10": 0.13, "HSE06-D3(BJ)": 0.1, "rev-vdW-DF2": 0.13, "RPBE": 0.17, "ωB97M-V": 0.06}, {"member": "α-AlF₃(01-12) at its sixfold site", "note": "F* + TiCl₄ → Cl* + TiFCl₃. Once the gas had left, the ligand moved to another atom. A first search with the ligand held on the reacting atom put it 0.5 eV higher in r²SCAN+rVV10. Its own record lists a doubt.", "r²SCAN+rVV10": 0.14, "HSE06-D3(BJ)": 0.1, "rev-vdW-DF2": 0.13, "RPBE": 0.16, "ωB97M-V": 0.07}, {"member": "α-AlF₃(01-12) with one added AlF₃ unit", "note": "F* + TiCl₄ → Cl* + TiFCl₃. The surface after is in the lowest form that was found with the ligand on that atom, and not the path's own. In that form the metal atom has moved by 3.6 Å, and the value includes that. Its own record lists a doubt.", "r²SCAN+rVV10": 0.25, "rev-vdW-DF2": 0.2, "RPBE": 0.28, "HSE06-D3(BJ)": 0.23, "ωB97M-V": 0.17}, {"member": "β-ZrF₄(100)", "note": "F* + TiCl₄ → Cl* + TiFCl₃. The surface after is in the lowest form that was found with the ligand on that atom, and not the path's own. Its own record lists a doubt.", "r²SCAN+rVV10": 0.13, "rev-vdW-DF2": 0.18, "RPBE": 0.36, "HSE06-D3(BJ)": 0.11, "ωB97M-V": 0.08}, {"member": "β-ZrF₄(100) with one added ZrF₄ unit", "note": "F* + TiCl₄ → Cl* + TiFCl₃. The surfaces before and after are each in the lowest form that was found with the ligand on that atom, and not the path's own. r²SCAN+rVV10 chose those forms, and in rev-vdW-DF2, RPBE and HSE06-D3(BJ) the path's own starting surface is lower. Its own record lists a doubt.", "r²SCAN+rVV10": 0.15, "rev-vdW-DF2": -0.02, "RPBE": -0.49, "HSE06-D3(BJ)": -0.02, "ωB97M-V": 0.14}], "agreement": {"margin": 0.03, "all methods but RPBE": {"on_each_member's_sign": {"agree": 12, "disagree": 0, "too_close_to_tell": 5}, "on_each_pair's_order": {"agree": 97, "disagree": 11, "too_close_to_tell": 28}}, "all methods": {"on_each_member's_sign": {"agree": 12, "disagree": 2, "too_close_to_tell": 3}, "on_each_pair's_order": {"agree": 84, "disagree": 29, "too_close_to_tell": 23}}, "HSE06-D3(BJ) against r²SCAN+rVV10": {"on_each_member's_sign": {"agree": 13, "disagree": 0, "too_close_to_tell": 4}, "on_each_pair's_order": {"agree": 108, "disagree": 2, "too_close_to_tell": 26}, "mean_difference": -0.0682, "mean_absolute_difference_as_percent_of_the_mean_size": 24.5, "mean_absolute_difference_in_changes_between_members_as_percent_of_their_mean_size": 16.9}, "rev-vdW-DF2 against r²SCAN+rVV10": {"on_each_member's_sign": {"agree": 14, "disagree": 0, "too_close_to_tell": 3}, "on_each_pair's_order": {"agree": 105, "disagree": 5, "too_close_to_tell": 26}, "mean_difference": -0.0129, "mean_absolute_difference_as_percent_of_the_mean_size": 16.5, "mean_absolute_difference_in_changes_between_members_as_percent_of_their_mean_size": 17.8}, "ωB97M-V against r²SCAN+rVV10": {"on_each_member's_sign": {"agree": 16, "disagree": 0, "too_close_to_tell": 1}, "on_each_pair's_order": {"agree": 113, "disagree": 0, "too_close_to_tell": 23}, "mean_difference": -0.0606, "mean_absolute_difference_as_percent_of_the_mean_size": 18.5, "mean_absolute_difference_in_changes_between_members_as_percent_of_their_mean_size": 7.4}, "RPBE against r²SCAN+rVV10": {"on_each_member's_sign": {"agree": 14, "disagree": 2, "too_close_to_tell": 1}, "on_each_pair's_order": {"agree": 89, "disagree": 23, "too_close_to_tell": 24}, "mean_difference": 0.0853, "mean_absolute_difference_as_percent_of_the_mean_size": 53.4, "mean_absolute_difference_in_changes_between_members_as_percent_of_their_mean_size": 44.1}}}]}